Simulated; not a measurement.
{"title": "HF splitting its H–F bond over Ga and AsH, with H₂O as the proton's relay, on GaAs(110), with one OH on each top Ga and one H on each top As", "sort": "an etchant's dissociation", "process": "chemical etching, by neutral molecules or atoms in a vacuum, with no ions, light or solvent", "equation": "*Ga + *AsH + HF(g) + H₂O(g) → *Ga–F + *AsH–H + H₂O(g)", "notation": "A star marks an atom that is bound to the rest of the solid, a dot a dangling bond, and (g) one molecule or atom in the gas.", "surface": "GaAs(110), with one OH on each top Ga and one H on each top As.", "molecules": ["HF, hydrogen fluoride", "H₂O, water"], "series": [{"series": "A molecule parts over two of the surface's atoms (the proton's relay: H₂O; the surface: GaAs(110), with one OH on each top Ga and one H on each top As; the atoms to which its halves are drawn: Ga and AsH)", "what_changes": "the etchant", "here": "HF"}, {"series": "A molecule parts over two of the surface's atoms (the etchant: HF; the surface: GaAs(110), with one OH on each top Ga and one H on each top As; the atoms to which its halves are drawn: Ga and AsH)", "what_changes": "the proton's relay", "here": "H₂O"}, {"series": "A molecule parts over two of the surface's atoms (the etchant: HF; the proton's relay: H₂O; the atoms to which its halves are drawn: a cation and AsH)", "what_changes": "the surface and its site", "here": "GaAs(110), with one OH on each top Ga and one H on each top As; Ga and AsH"}], "method": {"slab": "The slab was cut from the bulk crystal, with 5 atomic layers and the same ending on its back. That and the lowest 2 atomic layers are held. The best arrangements from annealing with the learned potential PET-MAD-S were at most 0.01 eV lower in DFT. For this record DFT relaxed all but the 42 held atoms of the slab's 96 (Ga₃₀As₃₀H₂₄O₁₂), in a periodic cell of 11.98 by 11.30 Å at 90° (1.35 nm²) that is 27.5 Å high.", "dft": "Plane-wave PAW DFT, with a cutoff of 570 eV (around which the plane waves fade out), a 2×2 mesh of k-points shifted from Γ by 0.5 and 0.5 of a step, Gaussian smearing of 0.01 eV and a dipole correction. Each gas is one molecule in a box, at the same cutoff. Structures were converged on r²SCAN+rVV10's own forces, to 0.03 eV/Å unless a doubt says otherwise, by our optimiser, in which a learned potential only chooses the next point. Each energy is then a single point with a search for lower electronic states, magnetic ones included. The values in HSE06-D3(BJ), rev-vdW-DF2, RPBE and ωB97M-V are such single points on r²SCAN+rVV10's structures, and not those methods' own minima or saddles. RPBE has no dispersion term, so can put a state that dispersion binds, as it does a large adsorbed molecule, far too high.", "search": "Paths were searched with the potential PET-MAD (PET-MAD-S 1.6, learned from r²SCAN without spin), with D3(BJ) added. From 3 choices of reacting atoms it relaxed 240 poses with the bonds half made, tried to climb from 48 of them to saddles, and drove the bonds from 78 other starts, and found 0 paths. 2 of the lowest paths were then tried in DFT. A path, or another reaction altogether, may exist. Beside those counts, a second search from 40 new starts, with another learned potential, offered DFT two further paths. The lowest product was also sought by a second search, from new starts.", "zero_point_terms": "They are harmonic, from the vibrations of 13 atoms at and around the reacting bonds, with all the others held.", "warnings": "The optimiser's points go through the program's interface for dynamics, which can warn of a trajectory's energy whenever the search jumps to an unrelated structure. A real change of electronic state at a given structure shows against its single point, and is then listed as a doubt."}, "known_errors": ["This sort of step hasn't been checked against measurements. Where 17 saddles from the same search were set against experiments, mostly for small molecules on silicon and metals, r²SCAN+rVV10's energy from the gas was off by 0.38 eV on average (70% of their mean size), and too low in 16.", "In a random 44 steps with a whole barrier, a harder search from another seed moved that by a mean 0.04 eV (3%), and lowered no highest saddle by over 0.05 eV, but in two it found only a barrier 0.3 or 0.5 eV (5 or 48%) higher. Of eight with a partial or stray path, it lowered one by 1.05 eV (75% of those barriers' mean). Of 11 with no barrier, it gave a saddle in one. ", "Energies are electronic ones, extrapolated to no smearing, with no zero-point, thermal or entropy terms and no spin–orbit coupling. They hold for this slab and coverage, and the slab's size wasn't varied for this case."], "reacting_bonds": {"mechanism_searched": "The molecule's F goes to Ga. Its H goes to AsH. The proton goes by way of H₂O, which takes it and gives up one of its own.", "where_the_product's_search_began": "over two bonded atoms", "bonds_to_form": ["Ga37–F97", "O99–H98", "As60–H100"], "bonds_to_break": ["F97–H98", "O99–H100"]}, "outcome": "No path for this step was found, so the barrier is unknown. The search ended thus: “It reacted in another way first.” The product is the lowest that a separate search with the potential found, relaxed by DFT.", "values": [{"quantity": "barrier", "definition": "No path was found.", "eV": null}, {"quantity": "adsorption energy", "definition": "The energy of the adsorbed complex less that of the reactants apart. It's negative where the gas binds, before it reacts. Only places near the reacting sites were searched.", "eV": {"r²SCAN+rVV10": -1.42, "HSE06-D3(BJ)": -1.3, "rev-vdW-DF2": -1.31, "RPBE": -0.67, "ωB97M-V": -1.23}, "agreement": "The slab's 4 methods with dispersion agree on the sign, and span 0.19 eV, or 13% of r²SCAN+rVV10's value. RPBE, without dispersion, has the same sign as r²SCAN+rVV10.", "zero_point_term_to_add_eV": {"r²SCAN+rVV10": 0.2}}, {"quantity": "reaction energy", "definition": "The energy of the products apart less that of the reactants apart. It's negative where the step releases energy. In the surface after the step F97 lies 2.0 Å under As60, where it may not get directly from the gas.", "eV": {"r²SCAN+rVV10": -0.24, "HSE06-D3(BJ)": 0.11, "rev-vdW-DF2": -0.12, "RPBE": 0.24, "ωB97M-V": -0.14}, "agreement": "The slab's 4 methods with dispersion disagree on the sign, and span 0.35 eV, or 146% of r²SCAN+rVV10's value. RPBE, without dispersion, has the opposite sign to r²SCAN+rVV10.", "zero_point_term_to_add_eV": {"r²SCAN+rVV10": 0.01}}], "states": {"about": "All of these are r²SCAN+rVV10's, unless a key names another method. An atom's number is its place in the cell, and a bonded neighbour is any atom within about 1.3 times the sum of the covalent radii, which at a saddle can be a mere contact. Energies count from the surface before the step, with any arriving gas far away. Stiff vibrations are the harmonic ones above 1300 cm⁻¹, of the atoms around the reacting bonds alone. A slab's gap and edges are those of the whole thin slab at its k-points, surface states and underside included, so they aren't the material's own. Those points omit Γ, so they can overstate even the slab's gap, and serve only to compare states. Where a molecule has no bound empty level, its LUMO is a state of its box. The dipole is the whole cell's, and is positive where its positive end is on top.", "in_order": [{"state": "the surface before the step", "is": "a minimum", "stiff_vibrations_per_cm": [2229], "bonded_neighbours_Å": {"Ga37": "As47 2.44, As43 2.44, As31 2.44, As60 2.45", "As60": "H78 1.50, Ga50 2.44, Ga54 2.44, Ga37 2.45"}, "bader_charges_e": {"Ga37": 0.78, "As60": -0.31}, "gap_eV": {"r²SCAN+rVV10": 2.64, "HSE06-D3(BJ)": 3.11}, "band_edges_from_the_vacuum_eV": {"r²SCAN+rVV10": {"highest_filled": -5.56, "lowest_empty": -2.92}, "HSE06-D3(BJ)": {"highest_filled": -5.82, "lowest_empty": -2.71}}, "dipole_e_Å": 0.0}, {"state": "the first arriving gas", "is": "a molecule of HF", "lengths_Å": {"F97–H98": 0.92}, "stiff_vibrations_per_cm": [4095], "bonded_neighbours_Å": {"F97": "H98 0.92", "H98": "F97 0.92"}, "bader_charges_e": {"F97": -0.72, "H98": 0.72}, "homo_lumo_gap_eV": {"r²SCAN+rVV10": 9.73, "HSE06-D3(BJ)": 10.74}}, {"state": "the second arriving gas", "is": "a molecule of H₂O", "lengths_Å": {"O99–H100": 0.96}, "stiff_vibrations_per_cm": [1643, 3811, 3912], "bonded_neighbours_Å": {"O99": "H100 0.96, H101 0.96", "H100": "O99 0.96"}, "bader_charges_e": {"O99": -1.14, "H100": 0.57}, "homo_lumo_gap_eV": {"r²SCAN+rVV10": 7.22, "HSE06-D3(BJ)": 7.97}}, {"state": "the adsorbed complex", "is": "a minimum off the path, the lowest that was found with the gas whole, which may lie at another site", "energy_eV": -1.42, "lengths_Å": {"O99–H98": 1.42, "F97–H98": 1.02, "O99–H100": 0.98, "H100–O63": 1.78, "H101–O71": 1.82}, "stiff_vibrations_per_cm": [1698, 2222, 2354, 3387, 3447], "bonded_neighbours_Å": {"O63": "H64 0.96, Ga50 1.84", "O71": "H72 0.96, Ga54 1.83", "F97": "H98 1.02", "H98": "F97 1.02", "O99": "H101 0.98, H100 0.98", "H100": "O99 0.98", "H101": "O99 0.98"}, "bader_charges_e": {"O63": -1.23, "O71": -1.23, "F97": -0.79, "H98": 0.72, "O99": -1.25, "H100": 0.64, "H101": 0.63, "sum over the atoms from the gas": -0.04}, "gap_eV": {"r²SCAN+rVV10": 2.6, "HSE06-D3(BJ)": 3.08}, "dipole_e_Å": -0.28}, {"state": "the surface after the step", "is": "a minimum", "lengths_Å": {"Ga37–F97": 1.81, "As60–H100": 1.5}, "stiff_vibrations_per_cm": [2195, 2280], "bonded_neighbours_Å": {"Ga37": "F97 1.81, As31 2.42, As43 2.42, As47 2.43", "As60": "H100 1.50, H78 1.51, Ga54 2.47, Ga50 2.48", "F97": "Ga37 1.81", "H100": "As60 1.50"}, "bader_charges_e": {"Ga37": 1.11, "As60": 0.3, "F97": -0.79, "H100": -0.18}, "gap_eV": {"r²SCAN+rVV10": 2.61, "HSE06-D3(BJ)": 3.08}, "band_edges_from_the_vacuum_eV": {"r²SCAN+rVV10": {"highest_filled": -5.59, "lowest_empty": -2.98}, "HSE06-D3(BJ)": {"highest_filled": -5.86, "lowest_empty": -2.77}}, "dipole_e_Å": -0.01, "other_bonds_since_the_reactants": "Ga37–As60 parted"}, {"state": "the leaving gas", "is": "a molecule of H₂O", "lengths_Å": {"O99–H98": 0.96}, "stiff_vibrations_per_cm": [1642, 3813, 3913], "bonded_neighbours_Å": {"H98": "O99 0.96", "O99": "H98 0.96, H101 0.96"}, "bader_charges_e": {"H98": 0.57, "O99": -1.14}, "homo_lumo_gap_eV": {"r²SCAN+rVV10": 7.22, "HSE06-D3(BJ)": 7.97}}]}, "structures": {"about": "Positions in Å of the reacting groups and the atoms that hold them, with the vacuum along +z. The minima and saddles are r²SCAN+rVV10's. The slab is periodic in its plane, so two bonded atoms may be printed a cell apart.", "the surface before the step": "As31 2.00 7.06 11.99; Ga37 2.00 8.49 13.97; As43 3.99 9.90 14.00; As47 0.00 9.90 14.00; Ga50 4.00 5.61 16.05; Ga54 0.00 5.61 16.05; As60 2.00 7.00 15.92; H78 2.02 7.91 17.12", "the surface after the step": "As31 2.00 7.04 11.96; Ga37 1.99 8.56 13.84; As43 3.99 9.92 13.97; As47 -0.01 9.93 13.98; Ga50 4.24 5.33 16.26; Ga54 -0.20 5.37 16.24; As60 2.01 5.78 17.26; H78 2.01 4.97 18.54; F97 1.98 7.44 15.27; H100 1.98 7.14 17.87"}, "run_times": ["search for the step's paths with the learned potential PET-MAD and D3(BJ), 2 runs (101 atoms): 6,599 to 10,850 s each on 16 vCPUs (AMD EPYC).", "starts for a second search with the learned potential PET-MAD and D3(BJ), 2 runs (101 atoms): 386 to 450 s each on 8 vCPUs (AMD EPYC).", "searches for saddles and their ends with a learned potential, and not DFT, 2 runs (101 atoms): 150 to 151 s each on one shared H100.", "single points on a second search's paths with the learned potential PET-MAD and D3(BJ), 2 runs (101 atoms): 126 to 371 s each on 4 vCPUs (AMD EPYC, Intel Xeon).", "r²SCAN+rVV10 relaxation, with the learned potential PET-MAD choosing the steps, 14 runs (96 to 101 atoms): 92 to 786 s each on 16 vCPUs (AMD EPYC, Intel Xeon, Intel Xeon Platinum 8488C).", "r²SCAN+rVV10 single point, with a search for lower electronic states, 14 runs (96 to 101 atoms): 180 to 512 s each on 16 vCPUs (AMD EPYC, AMD EPYC 9755, Intel Xeon).", "r²SCAN+rVV10 relaxation of a molecule in the DFT code, with the learned potential PET-MAD choosing the steps, 3 runs (2 to 3 atoms): 11 to 29 s each on 8 vCPUs (AMD EPYC, Intel Xeon).", "r²SCAN+rVV10 single point of a molecule in the DFT code, with a search for lower electronic states, 3 runs (2 to 3 atoms): 12 to 26 s each on 8 vCPUs (AMD EPYC, Intel Xeon).", "r²SCAN+rVV10 search for saddles and their ends in the DFT code, with the learned potential PET-MAD choosing the steps, 2 runs (101 atoms): 1,625 to 9,040 s each on 16 vCPUs (AMD EPYC).", "search for the lowest product with the learned potential PET-MAD and D3(BJ), 2 runs (98 to 101 atoms): 330 to 510 s each on 16 vCPUs (AMD EPYC, Intel Xeon).", "first guesses at the step's saddles with the learned potential PET-MAD and D3(BJ) (98 atoms): 191 s on 16 vCPUs (Intel Xeon).", "relaxations with a learned potential, and not DFT (98 atoms): 61 s on one shared H100.", "checks of the proposed structures with the learned potential PET-MAD and D3(BJ) (98 atoms): 13 s on 8 vCPUs (Intel Xeon).", "rev-vdW-DF2 single point of a molecule in the DFT code, with a search for lower electronic states, 3 runs (2 to 3 atoms): 9 to 18 s each on 8 vCPUs (AMD EPYC, Intel Xeon).", "RPBE single point of a molecule in the DFT code, with a search for lower electronic states, 3 runs (2 to 3 atoms): 6 to 15 s each on 8 vCPUs (AMD EPYC, Intel Xeon).", "HSE06-D3(BJ) single point of a molecule in the DFT code, with a search for lower electronic states, 3 runs (2 to 3 atoms): 12 to 17 s each on 8 vCPUs (AMD EPYC, Intel Xeon).", "ωB97M-V single point of a molecule in the DFT code, with a search for lower electronic states, 3 runs (2 to 3 atoms): 30 to 78 s each on 8 vCPUs (AMD EPYC, Intel Xeon).", "rev-vdW-DF2 single point, with a search for lower electronic states, 4 runs (96 to 101 atoms): 99 to 380 s each on 16 vCPUs (AMD EPYC, Intel Xeon).", "RPBE single point, with a search for lower electronic states, 4 runs (96 to 101 atoms): 100 to 161 s each on 16 vCPUs (AMD EPYC, Intel Xeon).", "HSE06-D3(BJ) single point, with a search for lower electronic states, 2 runs (96 to 98 atoms): 1,891 to 2,691 s each on 16 vCPUs (Intel Xeon).", "a run of the DFT code that needed more memory, 2 runs (96 to 98 atoms): 1,531 to 2,822 s each on 16 vCPUs (Intel Xeon, Intel Xeon 6975P-C).", "ωB97M-V single point, with a search for lower electronic states, 4 runs (96 to 101 atoms): 84 to 88 s each on one H100.", "r²SCAN+rVV10 force constants by finite differences in the DFT code, 4 runs (96 to 101 atoms): 1,068 to 2,485 s each on 16 vCPUs (AMD EPYC, Intel Xeon, Intel Xeon 6975P-C).", "r²SCAN+rVV10 force constants by finite differences in the DFT code, 3 runs (2 to 3 atoms): 25 to 65 s each on 8 vCPUs (AMD EPYC, Intel Xeon).", "HSE06-D3(BJ) single point, with a search for lower electronic states, 2 runs (101 atoms): 29 s each on one H100."]}